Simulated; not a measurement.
{"series": "The hops that limit the travel of guests with a vacancy of Ni in fcc Ni", "what_changes": "the guest", "about": "These values are gathered from the members' own records, and the series may have further members that aren't given here. A pair of members is compared in the methods that have both. The methods disagree on it if two put it in opposite orders, each by more than any stated margin, and it's otherwise too close to tell if one is within that margin. Signs are counted likewise. A percentage is null where the mean size is within the margin. Agreement between methods doesn't show that they're right.", "quantities": [{"quantity": "the migration volume, in Å³", "methods_and_checks": ["Plane-wave PAW DFT, from supercells' stresses, with each method on its own lattice. This kind missed its check against measurements. The main methods missed five measured migration volumes, all small and four of them in metals, by 93% of their mean size on average, and one in its sign. PBEsol came within 15% on average of ten activation volumes of diffusion in Cu, Ag, Au and Al, but those are mostly the vacancy's formation. Five interstitials' anisotropies at rest in bcc metals came within 4% on average, though four were measured only as one range. No compound or saddle's anisotropy was checked. The k-mesh suits the barrier and the migration volume, in which its error mostly cancels, but is coarse for each state's own relaxation volume and dipole. "], "members": [{"member": "Ag on a site of Ni paired with a vacancy of Ni", "note": "The atom that moves most is Ni."}, {"member": "Al on a site of Ni paired with a vacancy of Ni", "note": "The atom that moves most is Ni."}, {"member": "Au on a site of Ni paired with a vacancy of Ni", "note": "The atom that moves most is Ni."}, {"member": "Co on a site of Ni paired with a vacancy of Ni", "note": "The atom that moves most is Ni."}, {"member": "Cr on a site of Ni paired with a vacancy of Ni", "note": "The atom that moves most is Ni."}, {"member": "Cu on a site of Ni paired with a vacancy of Ni", "note": "The atom that moves most is Ni."}, {"member": "Ga on a site of Ni paired with a vacancy of Ni", "note": "The atom that moves most is Ni."}, {"member": "Ge on a site of Ni paired with a vacancy of Ni", "note": "The atom that moves most is Ni."}, {"member": "In on a site of Ni paired with a vacancy of Ni", "note": "The atom that moves most is Ni."}, {"member": "Mg on a site of Ni paired with a vacancy of Ni", "note": "The atom that moves most is Ni."}, {"member": "Mn on a site of Ni paired with a vacancy of Ni", "note": "The atom that moves most is Ni."}, {"member": "Mo on a site of Ni paired with a vacancy of Ni", "note": "The atom that moves most is Mo.", "RPBE": -0.4, "PBEsol": -0.3}, {"member": "Nb on a site of Ni paired with a vacancy of Ni", "note": "The atom that moves most is Ni."}, {"member": "Pd on a site of Ni paired with a vacancy of Ni", "note": "The atom that moves most is Pd."}, {"member": "Pt on a site of Ni paired with a vacancy of Ni", "note": "The atom that moves most is Pt."}, {"member": "Re on a site of Ni paired with a vacancy of Ni", "note": "The atom that moves most is Re."}, {"member": "Ru on a site of Ni paired with a vacancy of Ni", "note": "The atom that moves most is Ru.", "RPBE": 1.3, "PBEsol": 0.7}, {"member": "Si on a site of Ni paired with a vacancy of Ni", "note": "The atom that moves most is Ni."}, {"member": "Sn on a site of Ni paired with a vacancy of Ni", "note": "The atom that moves most is Ni."}, {"member": "Ta on a site of Ni paired with a vacancy of Ni", "note": "The atom that moves most is Ni."}, {"member": "Ti on a site of Ni paired with a vacancy of Ni", "note": "The atom that moves most is Ni."}, {"member": "W on a site of Ni paired with a vacancy of Ni", "note": "The atom that moves most is W.", "RPBE": -0.6, "PBEsol": -0.5}, {"member": "Zn on a site of Ni paired with a vacancy of Ni", "note": "The atom that moves most is Ni."}, {"member": "Zr on a site of Ni paired with a vacancy of Ni", "note": "The atom that moves most is Ni."}, {"member": "a vacancy of Ni", "note": "The hop is a nearest neighbour's into the vacancy, and no other path was searched."}, {"member": "vanadium on a site of Ni paired with a vacancy of Ni", "note": "The atom that moves most is Ni."}]}]}